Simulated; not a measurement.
{"formula": "Ba5InGe2", "space_group": "I4/mcm", "property": "Bader charges", "method": {"name": "r²SCAN, with Bader's analysis of the density", "program": "our DFT code", "known_error": "In our tests on over 100 crystals, our DFT code's and VASP's mean charges of an element differed by 0.01 e in the median, and by about 0.3 e at most, in perchlorates, where our DFT code's match a calculation with all the electrons."}, "notes": ["A Bader charge is not an oxidation state: in a salt it's usually smaller, and in an alloy it also counts how the atoms share the space.", "Our own script averages the atoms' charges, and gives any maximum of the density on a bond between two like atoms of a non-metal or metalloid to those atoms.", "Electrons between the atoms, as in an electride, count as an atom's unless the density has a maximum there."], "caution": "The crystal's structure or ground state is in some doubt; see the notes after the results.", "structure": {"cell": {"a": 8.718, "c": 17.383}, "sites": [["Ba", "4c", 0, 0, 0], ["Ba", "16l", 0.1758, 0.6758, 0.1346], ["In", "4a", 0, 0, 0.25], ["Ge", "8h", 0.3931, 0.8931, 0]], "relaxed_in": "r²SCAN", "starting_structure": "a calculated one from the Alexandria database"}, "values": {"mean_charges_e": {"Ba": 1.05, "In": -1.98, "Ge": -1.64}, "mean_basin_volumes_Å3": {"Ba": 35.9, "In": 68.1, "Ge": 41.4}}, "ground_state": {"method": "r²SCAN", "program": "our DFT code", "energy_above_hull_meV_per_atom": 32, "magnetic_order": "ferromagnetic"}, "notes_on_the_results": {"notes": ["The remaining notes are on the crystal's structure and ground state.", "DFT often gives a metal weak moments that the real one lacks, so this one's may not be real."]}, "run_times": {"this_property": ["Our DFT code, r²SCAN single point with Bader charges (16 atoms, 128 k-points, spin-polarised): 77 s on 16 vCPUs (AMD EPYC)."]}}